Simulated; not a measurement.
{"material": "amorphous SiO₂/largely crystalline HfO₂ with an oxide layer of 75% Ta and 25% Al", "family": "dipole layers between amorphous silica and largely crystalline hafnia", "design": {"dopant": "Al", "codopant": "Ta", "share": 75}, "added_cations_1e14_per_cm2": {"Al": 1.81, "Ta": 5.44}, "method": "Learned potentials made this structure. NEP89 quenched the two films, and PET-MAD relaxed them, and then, with every mass set to 25 u, melted the middle of the stack at 5000 K, held it at 3200 K for 4.5 ps, cooled it to 1400 K in 9 ps and then to 100 K, and relaxed it. r²SCAN at 500 eV (PAW, Γ point, dipole correction) then relaxed it for up to 12 steps, towards 0.12 eV/Å. Atoms tagged 0 stayed where the potentials put them, and those tagged 2 moved as one body. The undoped stacks' and crystalline oxides' values were calculated beforehand in the DFT code, with the same PAW files. A threshold shift is the vacuum step of a blank, which is the same stack with a layer of HfO₂, less this stack's.", "check_against_measurements": "This method missed its check: for six elements, differences between mean shifts were 0.32 V off, where 0.25 was allowed and predicting no change gives 0.44. That supports a large change's direction, and not its size. The other quantities are unchecked. Measured with Al alone, in other stacks: +40 mV for each 10¹⁴/cm² (Suarez-Segovia et al., IEEE Electron Device Letters), and +0.12 V for 0.56 nm of its oxide (Zheng et al., IEEE Transactions on Electron Devices, 2022).", "limits": "There is no silicon channel, gate metal or fixed charge, and the layer was put at the interface by hand. The potentials have no explicit long-range electrostatics. PET-MAD's energies favour large dipoles more than r²SCAN's do, so it probably exaggerates differences between layers. The slab's free faces can set its gap. The melt's height is fixed by an assumed volume for each oxide, which the added thickness mostly repeats.", "note": "This is one small glass. Its step scatters from glass to glass by 0.6 to 1.2 V, depending on the layer, so only the mean of many is a prediction. A state's shares are as the DFT code divides it among the atoms, and another division would give other shares.", "zero_of_the_shifts": "The blank only adds HfO₂ to HfO₂, which should shift nothing, yet its vacuum step lies 0.26 ± 0.05 V from that of the stack with no layer, for an unknown cause. So the zero of these shifts is unsure by about that much, and those from the blank were mostly more negative than the measured ones.", "threshold_shift_of_all_cells_V": {"mean": 0.017, "standard_error": 0.079, "cells": 126, "mean_from_the_stack_with_no_layer": 0.278}, "r2SCAN": {"vacuum_step_hafnia_less_silica_eV": -0.219, "slab_gap_eV": 3.007, "highest_filled_state_shares": {"O": 0.95, "Si": 0.01, "Hf": 0.02, "Ta": 0.01, "Al": 0.01}, "lowest_empty_state_shares": {"O": 0.53, "Si": 0.46, "Hf": 0.0, "Ta": 0.0, "Al": 0.0}, "threshold_shift_V": -1.606, "largest_force_left_eV_per_angstrom": 0.117, "dopants": {"Al": {"effective_coordination_number": 3.45, "oxygen_bond_angstrom": 1.74, "share_of_its_oxygens_on_Si": 0.29, "share_of_its_oxygens_on_Hf": 0.43}, "Ta": {"effective_coordination_number": 4.99, "oxygen_bond_angstrom": 1.933, "share_of_its_oxygens_on_Si": 0.39, "share_of_its_oxygens_on_Hf": 0.39}}, "Si_O_Si_bridges": 41, "oxygens_on_one_Si": 13, "O_O_bonds": 0}, "structure_from_the_learned_potentials": {"cell_angstrom": [10.5, 10.5, 30.0], "elements": "O Si O O O O O O Si Si O O O Si O O O Si O O Si O O O Si Si O Si Si Si Si O O O O O O Si Si O Si O Si O O O O O Si Si O O O Si O O O Si O O Si O Si O O Si Si O O O O O Hf O O O Hf O O O O O O O O O Hf O Hf O O O O O O O Hf O O O O O Hf O Hf O O O Hf O Hf Hf Hf O O O Hf O Hf Hf O O O Hf Hf O Hf O Hf O O Hf O O O Hf O Hf Hf Hf O Hf O O O O O O O O Ta O Ta Al O O O O Ta Ta O Ta O O O Ta O O O Al", "tags": "11000011000111110101000110110001100010001001010111000100100101010110100021211122221122221212212211122111121222221212111121122122212211111212211111111111111111111111111111", "positions_angstrom": [[10.304, 4.288, 12.284], [0.457, 1.521, 9.319], [7.84, 9.416, 5.963], [8.157, 5.403, 7.752], [1.144, 0.239, 6.21], [3.814, 4.537, 5.95], [6.711, 8.702, 10.494], [6.749, 0.861, 10.002], [5.002, 1.686, 6.485], [2.759, 5.348, 6.913], [5.724, 2.92, 5.739], [4.092, 2.477, 14.081], [4.453, 9.963, 10.091], [4.013, 10.066, 11.663], [3.584, 6.99, 11.849], [4.752, 4.604, 12.548], [7.448, 3.324, 9.261], [10.174, 5.619, 11.37], [1.737, 1.59, 8.332], [5.284, 9.463, 12.543], [8.158, 5.497, 6.125], [0.932, 2.723, 6.012], [3.029, 6.828, 6.331], [9.561, 4.988, 9.956], [9.345, 8.191, 12.027], [9.995, 9.21, 9.015], [9.72, 8.786, 10.522], [0.155, 2.745, 12.338], [6.322, 9.556, 6.529], [4.019, 7.942, 6.947], [8.679, 4.283, 8.803], [5.307, 5.705, 10.279], [8.984, 6.613, 11.842], [1.177, 5.092, 6.812], [6.14, 9.698, 8.147], [0.122, 8.522, 5.967], [3.033, 5.979, 17.251], [4.744, 5.787, 8.809], [5.435, 4.437, 6.194], [9.903, 0.354, 9.065], [4.872, 6.072, 11.821], [5.652, 0.36, 5.869], [0.051, 3.935, 6.59], [1.506, 2.481, 13.163], [9.838, 3.474, 7.984], [5.204, 2.938, 10.475], [8.956, 8.503, 8.003], [0.447, 2.201, 10.73], [8.01, 2.232, 13.864], [6.198, 2.278, 9.408], [4.578, 7.365, 8.384], [5.369, 8.294, 6.115], [9.338, 4.465, 5.636], [6.505, 8.466, 12.106], [8.583, 6.984, 5.725], [2.973, 9.179, 6.856], [1.057, 6.417, 11.552], [1.333, 9.26, 6.813], [5.412, 1.902, 8.03], [3.936, 1.157, 11.942], [9.041, 8.372, 6.381], [6.121, 6.928, 12.443], [1.845, 1.586, 6.712], [7.974, 0.907, 14.803], [5.596, 4.886, 7.756], [2.514, 2.57, 14.454], [6.021, 9.92, 9.702], [3.397, 1.702, 6.302], [7.986, 8.839, 12.677], [3.217, 5.222, 8.496], [0.969, 8.95, 8.37], [6.674, 5.241, 5.495], [6.408, 7.721, 24.078], [8.306, 2.199, 17.08], [10.365, 5.982, 24.452], [1.548, 4.256, 18.834], [2.692, 9.515, 19.124], [6.514, 5.984, 20.419], [2.307, 9.478, 24.499], [5.112, 9.47, 24.448], [2.625, 4.223, 22.675], [10.406, 4.234, 22.489], [6.906, 0.645, 18.924], [9.417, 0.447, 18.656], [2.307, 5.972, 24.493], [7.881, 0.724, 22.688], [6.407, 0.721, 24.075], [7.553, 9.474, 24.505], [0.081, 4.203, 20.394], [10.412, 0.725, 22.492], [1.665, 0.822, 18.935], [10.357, 2.485, 24.443], [2.631, 0.723, 22.684], [2.824, 6.469, 14.219], [5.162, 7.715, 22.49], [7.884, 7.728, 22.694], [8.081, 9.385, 19.224], [6.785, 7.734, 18.644], [2.539, 9.803, 17.015], [5.154, 4.22, 22.482], [2.301, 2.477, 24.494], [6.774, 4.061, 18.758], [5.47, 0.671, 20.386], [9.32, 7.663, 18.914], [3.838, 0.816, 16.737], [10.414, 7.739, 22.499], [3.995, 9.446, 20.804], [7.878, 4.229, 22.682], [3.745, 5.972, 22.965], [7.548, 2.474, 24.494], [8.996, 5.978, 22.978], [1.157, 4.226, 24.072], [2.783, 2.559, 19.2], [5.16, 0.717, 22.487], [9.273, 9.49, 20.861], [5.11, 5.966, 24.444], [5.404, 7.747, 20.337], [6.564, 2.418, 20.66], [0.176, 7.659, 20.398], [8.029, 5.87, 18.867], [5.106, 2.473, 24.441], [1.279, 5.896, 20.632], [4.167, 0.601, 18.781], [1.163, 7.728, 24.082], [1.158, 0.727, 24.077], [4.001, 4.367, 19.196], [3.747, 9.474, 22.971], [7.553, 5.971, 24.503], [8.991, 2.478, 22.969], [9.261, 5.954, 20.842], [10.363, 9.486, 24.463], [3.742, 2.474, 22.964], [2.289, 1.168, 15.28], [7.737, 9.384, 17.01], [6.576, 9.379, 20.661], [7.993, 2.461, 19.086], [9.24, 2.371, 20.755], [6.403, 4.222, 24.07], [0.18, 0.736, 20.343], [9.0, 9.478, 22.983], [2.632, 7.726, 22.687], [5.558, 4.161, 20.392], [4.051, 2.367, 20.804], [9.277, 4.205, 18.89], [0.125, 8.387, 12.947], [7.773, 5.718, 16.894], [10.38, 10.443, 15.954], [1.233, 9.461, 20.565], [1.24, 2.522, 20.665], [9.366, 2.011, 12.951], [2.022, 7.751, 12.871], [4.451, 8.346, 18.482], [2.644, 5.818, 19.171], [7.053, 4.572, 15.854], [2.072, 8.87, 14.417], [6.717, 2.186, 12.836], [2.599, 9.345, 11.89], [5.335, 4.646, 15.567], [8.7, 0.462, 16.501], [3.637, 5.485, 15.566], [1.829, 7.619, 18.971], [4.995, 2.694, 12.39], [3.491, 2.61, 17.316], [5.353, 10.122, 16.25], [3.874, 6.33, 20.68], [5.759, 8.472, 17.042], [5.107, 7.245, 15.919], [2.427, 3.996, 15.207], [7.884, 3.607, 14.676], [1.522, 10.014, 15.558]]}, "structure_after_r2SCAN": {"cell_angstrom": [10.5, 10.5, 30.0], "elements": "O Si O O O O O O Si Si O O O Si O O O Si O O Si O O O Si Si O Si Si Si Si O O O O O O Si Si O Si O Si O O O O O Si Si O O O Si O O O Si O O Si O Si O O Si Si O O O O O Hf O O O Hf O O O O O O O O O Hf O Hf O O O O O O O Hf O O O O O Hf O Hf O O O Hf O Hf Hf Hf O O O Hf O Hf Hf O O O Hf Hf O Hf O Hf O O Hf O O O Hf O Hf Hf Hf O Hf O O O O O O O O Ta O Ta Al O O O O Ta Ta O Ta O O O Ta O O O Al", "tags": "11000011000111110101000110110001100010001001010111000100100101010110100021211122221122221212212211122111121222221212111121122122212211111212211111111111111111111111111111", "positions_angstrom": [[10.164, 4.265, 12.3], [0.435, 1.54, 9.302], [7.84, 9.416, 5.963], [8.157, 5.403, 7.752], [1.144, 0.239, 6.21], [3.814, 4.537, 5.95], [6.658, 8.668, 10.475], [6.728, 0.846, 10.003], [5.002, 1.686, 6.485], [2.759, 5.348, 6.913], [5.724, 2.92, 5.739], [3.914, 2.381, 14.002], [4.416, 9.935, 10.034], [3.932, 10.017, 11.596], [3.555, 6.931, 11.816], [4.723, 4.56, 12.535], [7.448, 3.324, 9.261], [10.096, 5.591, 11.377], [1.737, 1.59, 8.332], [5.208, 9.436, 12.489], [8.158, 5.497, 6.125], [0.932, 2.723, 6.012], [3.029, 6.828, 6.331], [9.553, 4.99, 9.939], [9.289, 8.174, 12.007], [9.995, 9.21, 9.015], [9.695, 8.774, 10.51], [-0.004, 2.714, 12.306], [6.322, 9.556, 6.529], [4.019, 7.942, 6.947], [8.679, 4.283, 8.803], [5.31, 5.684, 10.274], [8.91, 6.602, 11.81], [1.177, 5.092, 6.812], [6.14, 9.698, 8.147], [0.122, 8.522, 5.967], [2.763, 5.785, 17.161], [4.744, 5.787, 8.809], [5.435, 4.437, 6.194], [9.903, 0.354, 9.065], [4.853, 6.027, 11.816], [5.652, 0.36, 5.869], [0.051, 3.935, 6.59], [1.343, 2.39, 13.097], [9.838, 3.474, 7.984], [5.157, 2.924, 10.445], [8.956, 8.503, 8.003], [0.345, 2.242, 10.693], [7.854, 2.088, 13.819], [6.19, 2.273, 9.415], [4.578, 7.365, 8.384], [5.369, 8.294, 6.115], [9.338, 4.465, 5.636], [6.448, 8.445, 12.088], [8.583, 6.984, 5.725], [2.973, 9.179, 6.856], [0.991, 6.364, 11.506], [1.333, 9.26, 6.813], [5.412, 1.902, 8.03], [3.814, 1.11, 11.842], [9.041, 8.372, 6.381], [6.077, 6.908, 12.452], [1.845, 1.586, 6.712], [7.813, 0.74, 14.707], [5.596, 4.886, 7.756], [2.336, 2.435, 14.396], [5.993, 9.909, 9.699], [3.397, 1.702, 6.302], [7.93, 8.828, 12.648], [3.217, 5.222, 8.496], [0.969, 8.95, 8.37], [6.674, 5.241, 5.495], [6.054, 7.476, 23.959], [7.998, 1.946, 16.99], [10.01, 5.737, 24.332], [1.207, 4.029, 18.709], [2.37, 9.286, 19.003], [6.168, 5.755, 20.316], [1.952, 9.233, 24.379], [4.757, 9.225, 24.328], [2.27, 3.978, 22.555], [10.051, 3.989, 22.369], [6.601, 0.41, 18.83], [9.135, 0.16, 18.508], [1.952, 5.728, 24.373], [7.526, 0.479, 22.568], [6.052, 0.476, 23.955], [7.198, 9.23, 24.385], [-0.248, 3.963, 20.275], [10.057, 0.48, 22.372], [1.341, 0.587, 18.834], [10.002, 2.24, 24.323], [2.276, 0.478, 22.564], [2.622, 6.297, 14.118], [4.807, 7.47, 22.37], [7.529, 7.483, 22.574], [7.761, 9.152, 19.125], [6.479, 7.514, 18.555], [2.264, 9.632, 16.905], [4.8, 3.975, 22.362], [1.946, 2.232, 24.374], [6.431, 3.847, 18.638], [5.146, 0.439, 20.283], [9.002, 7.434, 18.815], [3.599, 0.609, 16.649], [10.059, 7.494, 22.379], [3.659, 9.208, 20.68], [7.523, 3.984, 22.562], [3.39, 5.727, 22.846], [7.193, 2.23, 24.374], [8.641, 5.733, 22.858], [0.802, 3.982, 23.952], [2.445, 2.333, 19.087], [4.806, 0.472, 22.367], [8.947, 9.262, 20.743], [4.755, 5.721, 24.324], [5.07, 7.527, 20.227], [6.228, 2.197, 20.546], [-0.14, 7.435, 20.286], [7.712, 5.65, 18.804], [4.751, 2.228, 24.321], [0.942, 5.663, 20.524], [3.859, 0.372, 18.677], [0.808, 7.483, 23.962], [0.803, 0.482, 23.957], [3.65, 4.13, 19.103], [3.392, 9.229, 22.851], [7.198, 5.726, 24.383], [8.636, 2.233, 22.849], [8.92, 5.71, 20.717], [10.008, 9.241, 24.343], [3.387, 2.229, 22.844], [2.089, 1.001, 15.149], [7.463, 9.153, 16.883], [6.246, 9.144, 20.557], [7.649, 2.256, 18.974], [8.907, 2.118, 20.624], [6.048, 3.977, 23.95], [-0.143, 0.496, 20.234], [8.645, 9.233, 22.863], [2.277, 7.481, 22.567], [5.213, 3.929, 20.282], [3.716, 2.124, 20.685], [8.943, 3.969, 18.778], [0.068, 8.339, 12.932], [7.501, 5.567, 16.821], [10.157, 10.228, 15.82], [0.915, 9.227, 20.457], [0.912, 2.291, 20.557], [9.196, 1.96, 12.872], [1.968, 7.669, 12.808], [4.155, 8.135, 18.347], [2.304, 5.589, 19.063], [6.828, 4.391, 15.8], [2.059, 8.774, 14.336], [6.559, 2.053, 12.79], [2.534, 9.267, 11.796], [5.112, 4.439, 15.526], [8.482, 0.218, 16.435], [3.439, 5.329, 15.499], [1.492, 7.396, 18.847], [4.871, 2.634, 12.353], [3.179, 2.386, 17.212], [5.092, 9.884, 16.151], [3.525, 6.116, 20.554], [5.485, 8.238, 16.93], [4.81, 7.014, 15.798], [2.213, 3.848, 15.152], [7.706, 3.458, 14.635], [1.307, 9.867, 15.424]]}, "run_times": ["melt and quench of 2 cells with the learned potential PET-MAD, 64 runs (170 atoms): 2,696 to 5,265 s each on 4 vCPUs (AMD EPYC, Intel Xeon).", "r²SCAN relaxation, 128 runs (170 atoms): 122 to 1,030 s each on 16 vCPUs (AMD EPYC, Intel Xeon).", "HSE06 single point, 4 runs (170 atoms): 577 to 1,175 s each on 16 vCPUs (Intel Xeon)."]}